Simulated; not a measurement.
{"formula": "Ti6MoFe5", "space_group": "Cmmm", "property": "relaxed structure and formation energy", "method": {"name": "r²SCAN", "program": "dft", "known_error": "On magnetic metals in our tests, it missed measured formation enthalpies by 0.08 eV per atom and volumes by 2% on average. Its competing phases and elements may have used any of our builds. Put on one zero, their energies agreed within 0.13 meV per atom in nine of ten, but about one magnetic run in fifty ended in another state."}, "notes": ["A learned potential took the relaxation's first steps, and DFT finished it. No distortion of lower symmetry was looked for, except any that an order of spins or orbitals brings, so the crystal may be unstable against one.", "The hull is built from a list of measured and predicted phases of these elements, in the same method. Most of those were relaxed by a learned potential and then loosely by DFT, which in a few left the potential's cell as it was.", "In our tests the cohesive energies of 22 transition metals missed by 0.4 eV per atom on average, and a compound carries its elements' errors in proportion.", "The states at the Fermi level are averaged over about 0.1 eV.", "A label such as Ti1 counts that element's sites, in the structure's order.", "The formation energy is relative to ω-Ti (lower in r²SCAN than its usual form), bcc Mo and ferromagnetic bcc Fe.", "Our list of phases has no other structure of this formula, so none was compared.", "r²SCAN puts the magnetic metals Cr, Fe and Co too low in energy beside many of their compounds, so one that has been made can seem unstable, most of all where that element is among its competing phases. In our tests, the formation energies of CoSb, Co₂P, Zr₂Co, HfCo₂, FeGe, FeSi and Cr₃Si lay about 0.1 to 0.2 eV per atom above measured ones, but those of Pt's alloys with Cr or Fe (CrPt₃, FePt, FePt₃ and Fe₃Pt) lay about as far below.", "r²SCAN can give a metal moments that are too large, or that the real one lacks, and can choose the wrong order."], "structure": {"cell": {"a": 4.263, "b": 12.801, "c": 6.066}, "sites": [["Ti", "4k", 0, 0, 0.2544], ["Ti", "8n", 0, 0.331, 0.2523], ["Mo", "2b", 0.5, 0, 0], ["Fe", "2c", 0.5, 0, 0.5], ["Fe", "4i", 0, 0.1687, 0], ["Fe", "4j", 0, 0.1669, 0.5]], "relaxed_in": "r²SCAN", "before_relaxation": {"source": "a calculated one from the Alexandria database", "space_group": "Cmmm", "cell": {"a": 4.229, "b": 12.708, "c": 5.984}, "sites": [["Ti", "4k", 0, 0, 0.2554], ["Ti", "8n", 0, 0.3309, 0.2515], ["Mo", "2b", 0.5, 0, 0], ["Fe", "2c", 0.5, 0, 0.5], ["Fe", "4i", 0, 0.169, 0], ["Fe", "4j", 0, 0.1677, 0.5]]}}, "values": {"formation_energy_eV_per_atom": -0.16, "energy_above_hull_meV_per_atom": 50, "cohesive_energy_eV_per_atom": 4.92, "band_gap_eV": 0.0, "states_at_fermi_level_per_eV_per_atom": 0.64, "unenhanced_sommerfeld_coefficient_mJ_per_K2_per_mol_of_atoms": 1.51, "density_g_per_cm3": 6.64, "volume_Å3_per_atom": 13.79, "magnetic_order": "ferrimagnetic", "kind_of_order_is_decided_in_this_method": true, "net_moment_μB_per_formula_unit": 2.67, "dimensions_of_bonding": 3, "is_polar": false, "nearest_neighbours_Å": {"Ti–Fe": 2.58, "Ti–Mo": 2.63}, "neighbours": {"Ti1": "6 Fe (2 at 2.60, 2 at 2.61 and 2 at 2.65 Å), 2 Mo at 2.63 Å and 6 Ti (1 at 2.98, 4 at 3.04 and 1 at 3.09 Å)", "Ti2": "7 Fe at 2.58 to 2.63 Å, 1 Mo at 2.65 Å and 6 Ti at 2.97 to 3.06 Å", "Mo": "8 Ti (4 at 2.63 and 4 at 2.65 Å) and 6 Fe at 3.03 Å", "Fe1": "8 Ti (4 at 2.60 and 4 at 2.63 Å), 4 Fe at 3.02 Å and 2 Mo at 3.03 Å", "Fe2": "8 Ti (2 at 2.58, 4 at 2.62 and 2 at 2.65 Å), 4 Fe (2 at 2.98 and 2 at 3.03 Å) and 2 Mo at 3.03 Å", "Fe3": "8 Ti (2 at 2.58 and 6 at 2.61 Å) and 6 Fe (2 at 3.01, 2 at 3.02 and 2 at 3.03 Å)"}, "lowest_mixture_of_other_formulas": [{"formula": "TiFe", "space_group": "Pm-3m", "share_of_atoms": 0.833, "formation_energy_eV_per_atom": -0.228, "structure_is_from": "the Materials Project"}, {"formula": "Ti3Mo2", "space_group": "R-3m", "share_of_atoms": 0.104, "formation_energy_eV_per_atom": -0.101, "structure_is_by_analogy": true}, {"formula": "TiMo2", "space_group": "I4/mmm", "share_of_atoms": 0.062, "formation_energy_eV_per_atom": -0.147, "structure_is_from": "OQMD"}], "energy_above_that_mixture_meV_per_atom": 50}, "run_times": {"relaxation_and_ground_state": ["The learned potential PET-OMat, first guess at the structure, which DFT may not use (12 atoms): 8 s on 4 vCPUs (AMD EPYC).", "r²SCAN single point, 3 runs (12 atoms): from 29 s (320 k-points, light settings) to 42 s (72 k-points, spin-polarised) on 4 vCPUs (Intel Xeon), summing to 1.8 min.", "r²SCAN single point, 44 runs (spin-polarised): from 9 s (12 atoms, 270 k-points, light settings) to 4.7 min (24 atoms, 210 k-points, light settings) on 16 vCPUs (Intel Xeon), summing to 38 min.", "r²SCAN relaxation, 6 runs (12 atoms, spin-polarised): from 20 s (216 k-points, 5 steps) to 97 s (540 k-points, 5 steps) on 16 vCPUs (Intel Xeon), summing to 5.1 min.", "r²SCAN single point, 10 runs (spin-polarised, light settings): from 40 s (12 atoms, 270 k-points) to 13 min (24 atoms, 160 k-points) on 16 vCPUs (Intel Xeon), summing to 63 min.", "r²SCAN single point (12 atoms, 72 k-points, spin-polarised): 8.3 min on 4 vCPUs (Intel Xeon).", "r²SCAN single point with band energies (12 atoms, 540 k-points, bands at 220 k-points, spin-polarised): 42 s on 16 vCPUs (Intel Xeon).", "Together these used 29 vCPU-hours."]}}